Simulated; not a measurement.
{"molecule": "Ge(OH)(acac)", "what": "The cross section and rate for the ionisation of (acetylacetonato)(hydroxo)germanium by electrons, with its polarisability, in the gas", "formula": "C5H8GeO3", "ligands": {"OH": "hydroxo", "acac": "acetylacetonato"}, "about": "Each species is calculated as one molecule in vacuum, in its lowest form found. Molecules are chosen to fill series, and some have never been made.", "series": ["The ions of M(OH)(acac), in the gas", "The ions of Ge(OH)X, in the gas"], "method": {"structure": "The lowest form found of the neutral, a singlet, from starts that the learned potential OrbMol-v2 proposed. It was relaxed in ωB97X-D3(BJ), in PySCF.", "cross_section": "The binary-encounter-Bethe (BEB) model of Kim and Rudd (Phys. Rev. A 50, 3954), a formula with no fitted constant, on the binding and kinetic energies of Hartree–Fock orbitals from PySCF 2.15.1. Those are in def2-TZVP. The level with the largest share (95%) of the orbital that ωB97X-D3(BJ)'s ion lacks is moved to ωB97M-V's vertical ionisation energy, as is any that lies above that, and the others keep Hartree–Fock's energies, which are often too deep. The rates depend strongly on those levels, so they're rougher than the peak. It's the total over all the ions that a collision gives, but leaves out excitation followed by autoionisation. Orbitals of like energies are listed together. Atoms beyond Ne have that basis uncontracted, and SBKJC core potentials, after Huo and Kim (Chem. Phys. Lett. 319, 576). Ionisation from those cores is left out.", "on_G₀W₀'s_levels": "The same sum, on ωB97X-D3(BJ)'s orbitals in that basis, with their binding energies from PySCF's G₀W₀ (density-fitted, by analytic continuation), and with no level moved. Each estimates a band of the photoelectron spectrum, without spin–orbit coupling, though beyond about 20 eV a real band often breaks up into satellites. Levels that DFT puts deeper than 40 eV only keep DFT's energies, and are marked so. A level's make-up is Löwdin's, in the free atoms' orbitals.", "dipole_and_polarisability": "ωB97M-V without its VV10 term, in PySCF, with all electrons in x2c-TZVPPall and diffuse functions. The polarisability is the electronic part alone, from the dipole in small static fields."}, "checks_against_measurements": ["On 13 measured peak cross sections of main-group molecules (etchants, CO2 and halides of Si, Ga, Ge and Sn), BEB on Hartree–Fock's levels is off by a mean of 1.54 Å² (20.6%), and it misses the limits that were set beforehand (20% in values, 50% in their differences, and 85% of those with the right sign). Its mean signed error is -9.8%, and its largest is 3.71 Å². Its differences between related molecules are 38% off, and 10 of the 11 that are clearly not zero have the right sign. On those 13, BEB on G₀W₀'s levels is off by 22.7%, and misses the limits too. On 7 more (alcohols, oxides of nitrogen and C2H2), which are too few to judge, the two are off by 12.5% and 20.6%, or 16.1% and 19.5% with a rough value for SiMe4.", "The rates, and the cross sections away from the peak, aren't checked.", "On 240 measured photoelectron bands up to 20 eV, of 50 small closed-shell molecules with no metal (matched in order), G₀W₀ is off by a mean of 0.24 eV (1.6%) and at most 1.0 eV, which passes the limit of 3% that was set beforehand. On 58 measured first bands of closed shells, many with heavy atoms, G₀W₀ is off by a mean of 0.15 eV (1.3%) and at most 0.5 eV, which passes the limit of 3% that was set beforehand. Radicals' aren't checked.", "On 16 measured polarisabilities (of hydrides, halides, three metallocenes and OsO4), ωB97M-V is off by a mean of 0.31 Å³ (3.6%), which passes the limit of 6% that was set beforehand, as do its trends. It had no case like this one, so this counts as unchecked."], "vertical_ionisation_energy_eV": {"ωB97M-V": 8.83, "PBE0-D3(BJ)": 8.55, "r²SCAN-D4": 8.41, "B2GP-PLYP-D3(BJ)": 8.81}, "Hartree–Fock_orbitals_[binding_eV,kinetic_eV,electrons]": [[9.2, 30.2, 2, "moved to the ionisation energy"], [9.7, 35.4, 2], [12.0, 59.9, 2], [12.6, 58.6, 2], [13.6, 53.2, 2], [14.5, 46.5, 6], [15.1, 33.1, 2], [15.6, 28.9, 2], [16.0, 41.9, 2], [16.6, 33.2, 4], [16.7, 45.8, 2], [17.8, 40.9, 2], [18.7, 40.6, 2], [19.1, 48.0, 2], [21.7, 43.8, 2], [22.3, 47.3, 2], [26.4, 37.7, 2], [27.9, 40.3, 2], [29.4, 44.7, 2], [34.7, 71.1, 2], [38.0, 69.6, 4], [307.0, 435.9, 10], [559.1, 794.4, 6]], "BEB_cross_section_Å²": {"10 eV": 0.263, "12 eV": 0.914, "15 eV": 2.19, "20 eV": 5.63, "30 eV": 11.4, "50 eV": 16.6, "70 eV": 18.1, "100 eV": 18.0, "200 eV": 14.7, "500 eV": 8.86, "1000 eV": 5.43}, "its_peak": {"eV": 82, "Å²": 18.2}, "BEB_rate_coefficient_for_Maxwellian_electrons_m³_per_s": {"kT = 2 eV": {"value": 4.7e-16, "with_the_methods'_highest_and_lowest_ionisation_energies": [4.7e-16, 5.6e-16]}, "kT = 3 eV": {"value": 3.4e-15, "with_the_methods'_highest_and_lowest_ionisation_energies": [3.4e-15, 3.8e-15]}, "kT = 5 eV": {"value": 2.2e-14, "with_the_methods'_highest_and_lowest_ionisation_energies": [2.2e-14, 2.3e-14]}, "kT = 10 eV": {"value": 1.2e-13, "with_the_methods'_highest_and_lowest_ionisation_energies": [1.2e-13, 1.2e-13]}}, "on_G₀W₀'s_levels": {"G₀W₀_levels_[binding_eV,kinetic_eV,electrons,make-up]": [[8.9, 37.1, 2, "34% O 2p, 30% Ge 4s"], [9.2, 39.7, 2, "57% C 2p, 29% O 2p"], [10.4, 62.8, 2, "77% O 2p"], [10.9, 59.3, 2, "83% O 2p"], [12.0, 54.8, 2, "70% O 2p"], [13.0, 49.9, 4, "60% O 2p"], [13.3, 42.4, 2, "39% C 2p, 37% O 2p"], [14.0, 35.0, 2, "57% C 2p, 31% H 1s"], [14.6, 29.5, 2, "56% C 2p, 36% H 1s"], [14.8, 43.8, 4, "45% C 2p, 30% O 2p"], [15.3, 33.3, 4, "54% C 2p"], [16.2, 39.3, 2, "39% C 2p, 38% O 2p"], [16.8, 40.0, 2, "40% C 2p, 28% O 2p"], [17.0, 48.4, 2, "42% O 2p, 39% C 2p"], [19.3, 42.0, 2, "49% O 2p, 20% Ge 4s"], [19.7, 47.6, 2, "36% C 2p, 27% C 2s"], [23.0, 38.7, 2, "43% C 2s, 31% C 2p"], [24.2, 41.4, 2, "48% C 2s, 22% C 2p"], [25.1, 45.6, 2, "54% C 2s, 21% C 2p"], [29.7, 71.2, 2, "72% O 2s"], [31.9, 69.9, 4, "57% O 2s"], [280.8, 435.4, 10, "99% C 1s", "DFT's"], [522.8, 793.8, 6, "100% O 1s", "DFT's"]], "BEB_cross_section_Å²": {"10 eV": 0.273, "12 eV": 1.08, "15 eV": 2.93, "20 eV": 7.3, "30 eV": 13.9, "50 eV": 19.6, "70 eV": 21.0, "100 eV": 20.7, "200 eV": 16.8, "500 eV": 10.0, "1000 eV": 6.1}, "its_peak": {"eV": 78, "Å²": 21.1}, "BEB_rate_coefficient_for_Maxwellian_electrons_m³_per_s": {"kT = 2 eV": 5.8e-16, "kT = 3 eV": 4.3e-15, "kT = 5 eV": 2.7e-14, "kT = 10 eV": 1.4e-13}, "agreement": "Its first level, at 8.94 eV, is 1% above ωB97M-V's vertical ionisation energy. Its peak is 16% above that on Hartree–Fock's levels, and its rate at kT = 3 eV is 26% above theirs."}, "in_ωB97M-V": {"dipole_moment_D": 2.44, "mean_polarisability_Å³": 15.8}, "atoms_in_ωB97X-D3(BJ)_Å": "Ge 0.000 0.000 0.000; O 1.359 -0.909 -0.793; H 1.829 -1.463 -0.160; C -1.883 -0.796 -3.707; C -1.065 -0.036 -2.699; O -1.210 -0.419 -1.486; C -0.239 1.020 -3.104; C 0.470 1.828 -2.205; C 1.255 3.012 -2.698; O 0.495 1.651 -0.937; H -2.939 -0.787 -3.396; H -1.789 -0.383 -4.720; H -1.550 -1.846 -3.705; H -0.192 1.263 -4.165; H 1.142 3.170 -3.778; H 2.318 2.848 -2.459; H 0.932 3.911 -2.152", "run_times": ["ωB97X-D3(BJ) relaxations of a neutral species, with its vibrations, and its single points in four functionals and with spin–orbit coupling, and its ions at that structure, its Hartree–Fock orbitals and its dipole in small fields, in PySCF (17 atoms): 1,012 s on 8 vCPUs (AMD EPYC).", "ωB97X-D3(BJ) single points of a neutral and its cation, with the neutral's Hartree–Fock orbitals and G0W0 levels, in PySCF (17 atoms): 157 s on 8 vCPUs (Intel Xeon)."]}